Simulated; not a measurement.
{"formula": "SrZr4(PO4)6", "space_group": "R-3", "property": "dielectric response", "method": {"name": "r²SCAN perturbation theory, at 0 K", "program": "dft", "known_error": "In our tests against measurements, in r²SCAN, electronic permittivities under 5, in transition metals' compounds, were typically 10% off (4 crystals), and static ones under 20 were 4% off (85, mostly measured at room temperature)."}, "notes": ["The indices and the reflectance, at normal incidence, hold well below the gap and above the vibrations, and the polarisability is by Clausius and Mossotti's relation. A single permittivity is a mean over directions, and the single index and the reflectance follow from the mean electronic permittivity. The principal indices are listed lowest first, and the birefringence is their spread.", "Tensors have x along a and y in the plane of a and b, and a Born tensor is that of the atom at its site's listed position, with a row for each direction of the field. An element's sites are numbered in the structure's order.", "The listed frequencies are harmonic, at Γ and transverse, with each degenerate set given once. Stability away from Γ wasn't calculated.", "The remaining notes are on the crystal's structure and ground state.", "The gap in r²SCAN is typically 20 to 30% too narrow, by our tests."], "values": {"static_permittivity": 10.9, "electronic_permittivity": 2.87, "ionic_permittivity": 8.01, "refractive_index": 1.69, "principal_refractive_indices": [1.691, 1.691, 1.701], "birefringence": 0.009, "reflectance_below_the_gap": 0.066, "electronic_polarisability_Å3_per_formula_unit": 47.4, "static_permittivity_tensor": [[11.9, 0, 0], [0, 11.9, 0], [0, 0, 8.85]], "electronic_permittivity_tensor": [[2.86, 0, 0], [0, 2.86, 0], [0, 0, 2.89]], "born_charges_e": [{"site": "Sr", "mean": 2.6, "tensor": [[2.35, -0.06, 0], [0.06, 2.35, 0], [0, 0, 3.1]]}, {"site": "Zr1", "mean": 5.52, "tensor": [[5.24, -0.17, 0], [0.17, 5.24, 0], [0, 0, 6.08]]}, {"site": "Zr2", "mean": 5.49, "tensor": [[5.66, -0.46, 0], [0.46, 5.66, 0], [0, 0, 5.13]]}, {"site": "P", "mean": 4.28, "tensor": [[4.32, 0.09, 0.5], [-0.56, 4.41, -0.14], [0.75, 0.46, 4.09]]}, {"site": "O1", "mean": -2.17, "tensor": [[-2.09, 1.12, -0.41], [1.12, -2.44, 0.65], [-0.5, 0.8, -1.98]]}, {"site": "O2", "mean": -2.09, "tensor": [[-1.4, 0.66, -0.77], [0.7, -2.33, 1.32], [-0.76, 1.19, -2.53]]}, {"site": "O3", "mean": -2.14, "tensor": [[-1.48, 0.86, 0.4], [0.99, -3.36, -1.08], [0.57, -1.17, -1.56]]}, {"site": "O4", "mean": -1.98, "tensor": [[-1.49, 0.49, 0.59], [0.52, -2.2, -0.98], [0.54, -1.01, -2.27]]}], "infrared_active_frequencies_cm-1": [44, 103, 118, 151, 152, 159, 186, 197, 226, 230, 250, 274, 275, 292, 314, 319, 375, 418, 419, 438, 544, 563, 577, 577, 629, 644, 981, 1017, 1019, 1039, 1048, 1060, 1180, 1214], "permittivity_that_each_adds": [2.27, 0.05, 0.02, 0.21, 0.15, 0.09, 0.11, 0.38, 0.13, 0.12, 0.23, 0.74, 0.0, 0.43, 1.27, 0.75, 0.03, 0.02, 0.0, 0.0, 0.04, 0.0, 0.01, 0.0, 0.05, 0.01, 0.35, 0.22, 0.1, 0.17, 0.02, 0.04, 0.03, 0.0], "other_optical_frequencies_cm-1": [69, 108, 120, 127, 132, 154, 161, 164, 197, 216, 231, 267, 285, 286, 323, 368, 403, 413, 434, 436, 544, 567, 585, 598, 632, 659, 991, 1022, 1022, 1036, 1038, 1059, 1078, 1212], "highest_polar_longitudinal_frequency_cm-1": 1232}, "structure": {"cell": {"a": 8.738, "c": 23.458}, "sites": [["Sr", "3a", 0, 0, 0], ["Zr", "6c", 0, 0, 0.1496], ["Zr", "6c", 0, 0, 0.3559], ["P", "18f", 0.0083, 0.2907, 0.7476], ["O", "18f", 0.0025, 0.1822, 0.0881], ["O", "18f", 0.0035, 0.8086, 0.1972], ["O", "18f", 0.0568, 0.2201, 0.4029], ["O", "18f", 0.0652, 0.2187, 0.6975]], "relaxed_in": "r²SCAN", "starting_structure": "a calculated one from the Materials Project"}, "ground_state": {"method": "r²SCAN", "program": "dft", "energy_above_hull_meV_per_atom": 0, "magnetic_order": "none"}, "notes_on_the_results": {"notes": ["Of the 8.01 that the ions add to the mean permittivity, 2.27 comes from the vibration at 44 cm⁻¹ (kinetic energy 67% Sr and 27% O), 1.27 from that at 314 cm⁻¹ (69% O and 24% Zr) and 0.75 from that at 319 cm⁻¹ (63% O and 30% Zr). The polar vibrations' mean frequency, weighted by what each adds and taken over inverse squares, is 80 cm⁻¹.", "The lowest optical vibration's kinetic energy is 67% Sr and 27% O, and the highest one's 66% O and 34% P.", "The structure's symmetry forbids piezoelectricity."]}, "run_times": {"this_property": ["r²SCAN DFPT Γ-point phonons, permittivity and Born charges with their ground state (35 atoms, 25 k-points, further k-points of its own for the field's response): 83 s on 16 vCPUs (AMD EPYC)."]}}